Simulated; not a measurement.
{"formula": "RbK2UCl6", "space_group": "R3", "property": "effective masses", "method": {"name": "r²SCAN+U without spin–orbit coupling or phonons, as the bare bands' conductivity masses, averaged over each edge's carriers at 300 K", "program": "The DFT code and BoltzTraP2 26.3.1"}, "notes": ["A carrier's mass is the harmonic mean over directions.", "The distance to the next band is the least at one k-point, among the states within 0.1 eV of the edge.", "A density-of-states mass is that of one band with both spins which would hold as many carriers.", "The moments are held in their order, which a real crystal may have lost at 300 K. Another order, even of nearly the same energy, can halve or double a heavy mass.", "Values are capped at 50 mₑ. A heavier mass is only rough, and the interpolation's noise can make it far too light.", "These masses can depend strongly on the U, and with the same U two codes differed by a quarter in one of our tests. Real carriers in such a crystal may hop as small polarons, which are left out.", "In reality an actinide's 5f bands are much changed by spin–orbit coupling and by correlation, which are left out, so the figures for any edge that is made of them are only a rough guide.", "Coordinates of k are in the reciprocal axes of the conventional cell.", "The remaining notes are on the crystal's structure and ground state.", "The ground state's moments on uranium are the spins alone, without the orbital moments that spin–orbit coupling brings. The real moments on uranium, and their order, may be quite different, or they may vanish.", "In our tests on UO₂, CeO₂ and CeF₃, the gap in r²SCAN+U was about 1 to 3 eV too narrow (against the measured gaps in Chen and Kaltsoyannis, J. Phys. Chem. C 126, 11426, 2022; Lukens et al., Chemical Science, 2023; and Itoh et al., Journal of Luminescence, 2009).", "With spin–orbit coupling a gap in r²SCAN+U is usually too narrow, so it needn't be nearer the real one than the gap without.", "r²SCAN+U can choose the wrong magnetic order, or give one to a crystal that really has none."], "caution": "Some of these results are doubtful; see the notes after them.", "values": {"electron_mass_mₑ": 2.6, "electron_masses_by_direction_mₑ": {"in the ab plane": 3.0, "along c": 2.0}, "electron_density_of_states_mass_mₑ": 0.94, "effective_density_of_conduction_states_at_300_K_per_cm3": 2.3e+19, "conduction_bottom_at": "Γ", "distance_to_the_next_conduction_band_of_its_spin_eV": 0.1, "distance_to_the_conduction_bottom_of_the_other_spin_eV": 0.12, "hole_mass_mₑ": "over 50", "hole_masses_by_direction_mₑ": {"in the ab plane": "over 50", "along c": "over 50"}, "hole_density_of_states_mass_mₑ": 41, "effective_density_of_valence_states_at_300_K_per_cm3": 6.6e+21, "valence_top_at": "zone-boundary point k = (0.5, 0, 0.5)", "distance_to_the_next_valence_band_of_its_spin_eV": 0.0, "distance_to_the_valence_top_of_the_other_spin_eV": "over 3"}, "structure": {"cell": {"a": 7.814, "c": 20.325}, "sites": [["Rb", "3a", 0, 0, 0], ["K", "3a", 0, 0, 0.2067], ["K", "3a", 0, 0, 0.7178], ["U", "3a", 0, 0, 0.5111], ["Cl", "9b", 0.0463, 0.3423, 0.1084], ["Cl", "9b", 0.0626, 0.672, 0.2654]], "relaxed_in": "r²SCAN+U (U = 1 eV on uranium)", "starting_structure": "a calculated one from the Alexandria database"}, "ground_state": {"method": "r²SCAN+U", "program": "dft", "energy_above_hull_meV_per_atom": 38, "magnetic_order": "ferromagnetic", "kind_of_order_is_decided_in_this_method": false}, "notes_on_the_results": {"notes": ["The valence band comes within 0.02 eV of its top at Γ too.", "Holes, whose edge lies at the zone-boundary point k = (0.5, 0, 0.5): 2000 mₑ in the ab plane and 1900 along c, with a harmonic mean of 1900. Their band comes within 0.02 eV of that edge at Γ, where the gap counts as direct. Their density-of-states mass, that of one band with both spins which would hold as many carriers as all their valleys do, is 40.9 mₑ. At the edge's own wavevector, the next band of its spin lies 0.01 eV lower. Among the states within 0.1 eV of the edge, that vertical distance falls to zero. The other spin's edge lies about 3.37 eV lower.", "The interpolation failed our checks on a uniform k-mesh of 162 points, so these masses are from one of 432, with any finer points near the band edges.", "The remaining notes are on the crystal's structure and ground state.", "The magnetic order is undecided, since the lowest states are too close to rank with confidence. The spins lie 7.8 Å or more apart and hardly couple, so they would be paramagnetic at all but the lowest temperatures."], "on_the_method": {"known_error": "We have no test on magnets or on bands as narrow as its holes', whose masses depend strongly on the functional and the U, and whose real carriers often hop as small polarons."}}, "run_times": {"this_property": ["r²SCAN+U single point with band energies, 12 runs (10 atoms, 128 k-points, spin-polarised): from 21 s (bands at 74 k-points) to 2.1 min (bands at 320 k-points) on 16 vCPUs, summing to 11 min.", "BoltzTraP2, band interpolation and Boltzmann transport, 2 runs (10 atoms, 9 bands): 4 s (76 irreducible k-points) and 6 s (262 irreducible k-points) on 4 vCPUs (AMD EPYC).", "Together these used 3.0 vCPU-hours."]}}